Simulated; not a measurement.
{"step": "Si• + HF → Si–F + H", "site": "a dangling bond on Si, backed by three O", "place": "2.6 Å into the amorphous SiO₂ from interface 1, Si(001) under SiO₂", "stack": "SiO₂ on Si(001) (model 2)", "series": ["a molecule that passivates one dangling bond and frees an H atom (at H141, a dangling bond on Si, backed by three O) in a stack of SiO₂ on Si(001) (model 2), by the molecule", "the step X• + HF → X–F + H (X is the site's own atom), at the dangling bonds in a stack of SiO₂ on Si(001) (model 2)"], "model": "The clean cell has 257 atoms and is 12.2 × 12.2 Å in the plane. It repeats 18 Å of Si and 12 Å of amorphous SiO₂, with no vacuum. In the plane the Si has r²SCAN's lattice constant (a = 5.444 Å). The film is one small, fully bonded network of about 2.2 g/cm³, which stands in for the glass. The channel's atoms with one, two and three bonds to O number 5, 4 and 3 at interface 1, and 3, 4 and 5 at interface 2. The cell is one of 48 networks that were annealed by switching bonds under a model of springs, with six H atoms on chosen sorts of site. The learned potential PET-MAD relaxed the lowest, and r²SCAN chose among eight for a low energy, a clean gap, a small field in the channel and a usual density. The cell was aged until 47 anneals and pushes with PET-MAD proposed nothing that r²SCAN put 0.01 eV lower. r²SCAN then relaxed its atoms and its period. A real interface has many local structures, and this is only one.", "method": "Plane-wave PAW DFT in our DFT code, with waves that fade out about a cutoff of 510 eV and end at 561, the one k-point (¼, ¼, ¼) and 0.01 eV of Gaussian smearing. A model of springs sketched routes for this step, with its possible partners and the sides from which they meet. A learned potential followed those, and proposed 4 routes. The meta-GGA r²SCAN took a single point at each one's top, and relaxed the ends of each, with all atoms free in a fixed lattice. It ran a climbing-image nudged elastic band of five inner images on 3 of them, and the one with about the lowest top is given, with a preference for the named bonds and for low ends. The screened hybrid HSE06 then relaxed that route's ends and band again. The values in the double range-separated hybrid HISS and the long-range corrected hybrid LC-ωPBE are single points on HSE06's structures. The values in r²SCAN+rVV10 and the GGA RPBE are single points on r²SCAN's structures. The periodic images of each stage's fitted dipole are removed by this study's own model of layered dielectrics. Every functional's start, top and end were solved with a search for lower electronic states. This is one step at one site of one model, and another mechanism can be lower. The energies have no vibrations, tunnelling or temperature.", "known_errors": "Against 10 measured activation energies of H₂'s reaction with dangling bonds and of the H's loss, with zero-point terms, HSE06 was 0.35 eV off on average (16% of their size). That missed our marks, but beat predicting no change between like cases. The others' mean misses were: HISS 0.36 eV (17%), r²SCAN 0.39 eV (18%). At the Si and Ge of a channel, its barriers counted from H₂ in the gas were on average 0.33 eV too low (21%), and its energies to free an H atom 0.48 eV too high (18%). Some of the measured barriers count from H₂ dissolved in the oxide, which could move that first error by 0.1 eV (6%) either way. Those are all in Si, SiGe, SiC or SiO₂, and no other material's, passivant's or step's energy was checked. In 162 cases drawn at random, a wider search from another seed found a top over 0.1 eV lower in r²SCAN for 11, by up to 1.05 eV (65% of its barrier). In 124 cases, VASP's r²SCAN barrier on the same structures differed by 0.01 eV on average (0.9%). A site alone was relaxed once from the clean stack's structure, with no search for lower forms. ", "notes": ["In HSE06 and r²SCAN the H that is given off ends bonded to O250, and not as a free atom.", "In HSE06 an atom over 5 Å away moves by over 0.4 Å between the ends, so the energies may include a change in the stack itself.", "In r²SCAN another route's start, with the reactants placed otherwise, lies 0.50 eV under this one's, so the barrier from there is that much higher.", "In r²SCAN another route's end, with the products placed otherwise, lies 0.17 eV under this one's, so the barrier from there is that much higher.", "In HSE06, HISS, LC-ωPBE, r²SCAN, r²SCAN+rVV10 and RPBE the end has an electron in the stack's own bands, or on atoms further from the site. Its energy then may depend on this thin cell, so no barrier or reaction energy uses it."], "conventions": "The reaction energy is the end's less the start's. Each is this route's own local minimum, with the reactants or the products side by side, and their lowest form can lie well under it. Atoms keep their numbers in the clean stack, but for added ones and the site's own H, which follow those, and z runs across the layers. Each near atom is given in one periodic image, so a bond may cross the cell's edge. An IAO charge is an atom's charge in our DFT code's intrinsic atomic orbitals.", "bonds_in_HSE06": {"broken": ["F258–H259"], "formed": ["Si140–F258", "O250–H259"]}, "barrier_eV": {"HSE06": 0.33, "HISS": 0.43, "LC-ωPBE": 0.64, "r²SCAN": 0.25, "r²SCAN+rVV10": 0.23, "RPBE": 0.15}, "eV over the neutral dangling bond alone and HF in the gas": {"start": {"HSE06": 0.39, "HISS": 0.45, "LC-ωPBE": 0.47, "r²SCAN": 0.24, "r²SCAN+rVV10": 0.1, "RPBE": 0.68}, "top": {"HSE06": 0.73, "HISS": 0.88, "LC-ωPBE": 1.1, "r²SCAN": 0.49, "r²SCAN+rVV10": 0.34, "RPBE": 0.83}}, "eV over the neutral passivated site alone and a free H atom": {"start": {"HSE06": 1.42, "HISS": 1.63, "LC-ωPBE": 1.58, "r²SCAN": 1.35, "r²SCAN+rVV10": 1.28, "RPBE": 1.3}, "top": {"HSE06": 1.75, "HISS": 2.06, "LC-ωPBE": 2.21, "r²SCAN": 1.6, "r²SCAN+rVV10": 1.51, "RPBE": 1.45}}, "reaction_energy_between_the_separated_parts_eV": {"HSE06": -1.02, "HISS": -1.18, "LC-ωPBE": -1.11, "r²SCAN": -1.11, "r²SCAN+rVV10": -1.18, "RPBE": -0.62}, "agreement_of_the_functionals": {"spread_of_the_barrier": "0.49 eV, or 148% of HSE06's barrier"}, "paths": {"HSE06": {"distance_along_it_angstrom": [0.0, 0.5, 1.09, 1.53, 2.01, 2.42, 2.87], "uncorrected_energy_eV": [0.0, 0.0, 0.07, 0.35, -0.44, -1.16, -1.24], "lengths_angstrom": {"Si140–F258": [2.82, 2.8, 2.57, 2.08, 1.74, 1.62, 1.61], "O250–H259": [1.79, 1.81, 1.77, 1.7, 1.35, 1.01, 0.99], "F258–H259": [0.93, 0.93, 0.94, 0.97, 1.13, 1.55, 1.66]}}, "r²SCAN": {"distance_along_it_angstrom": [0.0, 0.55, 1.03, 1.41, 1.74, 2.32, 2.38], "uncorrected_energy_eV": [0.0, 0.04, 0.26, -0.39, -1.02, -1.26, -1.26], "lengths_angstrom": {"Si140–F258": [2.77, 2.59, 2.09, 1.76, 1.65, 1.62, 1.62], "O250–H259": [1.8, 1.74, 1.66, 1.42, 1.06, 0.99, 0.99], "F258–H259": [0.94, 0.94, 0.97, 1.1, 1.41, 1.64, 1.65]}}}, "hydrogen's_vibrations_in_r²SCAN": {"moving_atoms_with_all_others_held": ["H259"], "harmonic_modes_per_cm": {"start": [521, 668, 3585], "top": [770, 847, 2930], "end": [660, 1292, 3156]}, "note": "The top's unstable mode needs atoms that are held here, so it isn't among these, and the top's zero-point term keeps a mode too many.", "zero_point_energy_to_add_eV": {"barrier": {"H": -0.014, "D": -0.01}, "reverse_barrier": {"H": -0.035, "D": -0.025}, "reaction_energy": {"H": 0.021, "D": 0.015}}}, "rates": {"about": "Estimates as (kT/h) exp(−barrier/kT), with any zero-point term above, and with no entropy or tunnelling. They are for atoms that already lie as at that end, so the supply of a reactant isn't in them. A barrier under 0.15 eV has none, nor has a path with no top between its ends, or an end that is held or that lies over a dip. The isotope ratio is from the harmonic partition functions of the modes above. An error of 0.1 eV is a factor of 18 at 125 °C, and of 6 at 400 °C.", "forward at 125 °C": {"log10_per_second": {"HSE06": 8.9, "HISS": 7.7, "LC-ωPBE": 5.0, "r²SCAN": 9.9, "r²SCAN+rVV10": 10.2}, "spread_in_decades": 5.2, "rate_over_that_with_D_for_every_moving_H": 1.2}, "forward at 400 °C": {"log10_per_second": {"HSE06": 10.8, "HISS": 10.0, "LC-ωPBE": 8.5, "r²SCAN": 11.4, "r²SCAN+rVV10": 11.5}, "spread_in_decades": 3.0, "rate_over_that_with_D_for_every_moving_H": 1.2}}, "electrons_in_HSE06": {"gap of Si, eV": 1.13, "start": {"iao_charges": {"F258": -0.5, "H259": 0.47, "Si140": 1.41}, "hirshfeld_spins": {"Si140": 0.43, "O244": 0.07}, "localised orbitals over the valence edge of Si": [{"eV": -0.05, "spin": "up", "filling": 1.0, "largest_shares": {"Si140": 0.32, "Si112": 0.08, "Si147": 0.07, "O244": 0.06}}]}, "top": {"iao_charges": {"F258": -0.43, "H259": 0.48, "Si140": 1.66}, "hirshfeld_spins": {"Si140": 0.19, "Si147": 0.09, "Si112": 0.07, "Si157": 0.06}, "localised orbitals over the valence edge of Si": [{"eV": 1.29, "spin": "up", "filling": 1.0, "largest_shares": {"Si140": 0.18, "Si147": 0.09, "Si112": 0.07, "O244": 0.05}}]}, "end": {"iao_charges": {"F258": -0.53, "H259": 0.44, "Si140": 1.89}, "hirshfeld_spins": {"Si18": 0.02, "Si16": 0.02, "Si40": 0.01, "Si35": 0.01}}}, "ends_in_HSE06": {"start": [{"atom": "F258", "bonds_angstrom": {"H259": 0.933}}, {"atom": "H259", "bonds_angstrom": {"F258": 0.933}}, {"atom": "Si140", "bonds_angstrom": {"O224": 1.606, "O244": 1.607, "O200": 1.627}, "bond_angles_degrees": [110.8, 112.7, 114.6]}], "end": [{"atom": "F258", "bonds_angstrom": {"Si140": 1.614}}, {"atom": "H259", "bonds_angstrom": {"O250": 0.99}}, {"atom": "Si140", "bonds_angstrom": {"O244": 1.584, "O224": 1.59, "O200": 1.596, "F258": 1.614}, "bond_angles_degrees": [105.2, 105.2, 109.4, 109.5, 111.9, 115.2]}]}, "near_atoms_in_HSE06_angstrom": {"start": {"H259": [-0.08, 0.0, 0.1], "F258": [-0.12, 0.72, -0.49], "O250": [0.22, -0.99, 1.57], "Si130": [1.76, -0.56, 1.9], "O245": [-2.26, -0.28, 1.51], "Si158": [-1.24, -1.29, 2.22], "Si140": [0.29, 1.02, -3.26], "O194": [1.67, 1.05, 2.12], "O240": [2.75, -0.91, 0.69], "O204": [-0.67, 2.4, 1.75], "O200": [1.7, 0.42, -2.7], "O244": [-0.98, 0.07, -3.03], "Si176": [0.84, 2.44, 2.32], "Si150": [-3.35, 0.49, 0.61], "O224": [0.01, 2.51, -2.75], "O203": [-1.61, -2.8, 1.82], "O192": [-2.96, 2.05, 0.54], "Si167": [-1.85, 3.14, 0.9], "O253": [2.27, -1.5, 3.11], "Si157": [2.71, -0.05, -3.9], "Si146": [-2.09, -0.08, -4.23], "O189": [2.4, 3.42, -2.26], "Si161": [0.99, 3.77, -2.96], "O209": [-2.22, 1.36, -4.92], "Si147": [2.12, 0.82, -5.95]}, "top, those over 0.1 Å from the start": {"H259": [0.0, 0.0, 0.0], "F258": [-0.07, 0.72, -0.64], "O250": [0.2, -0.89, 1.43], "O245": [-2.29, -0.3, 1.41], "Si140": [0.22, 0.95, -2.69], "O200": [1.72, 0.44, -2.48], "O244": [-1.03, 0.01, -2.91], "O224": [-0.05, 2.5, -2.57], "Si157": [2.58, -0.05, -3.82], "O209": [-2.09, 1.35, -4.89]}, "end, those over 0.1 Å from the start": {"H259": [0.0, -0.42, 0.62], "F258": [0.0, 0.64, -0.66], "O250": [0.19, -0.91, 1.46], "O245": [-2.26, -0.3, 1.38], "Si158": [-1.35, -1.28, 2.22], "Si140": [0.17, 0.93, -2.24], "O200": [1.68, 0.55, -2.57], "O244": [-0.93, 0.02, -2.94], "O224": [-0.07, 2.47, -2.53], "O253": [2.15, -1.52, 3.1], "Si157": [2.54, -0.03, -3.84], "Si146": [-1.97, -0.07, -4.21], "Si161": [0.93, 3.69, -2.91], "O209": [-1.96, 1.36, -4.92]}}, "other_routes_in_r²SCAN": ["Its top lies 0.18 eV over the given one's.", "Its top lies 0.17 eV over the given one's."], "run_times": ["r²SCAN relaxation in our DFT code (257 atoms): 65 s on 16 vCPUs (AMD EPYC).", "r²SCAN single point with a search for lower states in our DFT code, 6 runs (256 to 258 atoms): 113 to 1,514 s each on 16 vCPUs (AMD EPYC, AMD EPYC 9755).", "sketches of the reaction's routes from a model of springs: 3 s on 2 vCPUs (AMD EPYC).", "searches for saddles and their ends with a learned potential, and not DFT (258 atoms): 141 s on one shared H100.", "r²SCAN single point in our DFT code, 4 runs (258 atoms): 70 to 180 s each on 16 vCPUs (AMD EPYC, Intel Xeon).", "r²SCAN relaxation of a reaction's end in our DFT code, 10 runs (256 to 258 atoms): 89 to 559 s each on 16 vCPUs (AMD EPYC, Intel Xeon).", "r²SCAN elastic band in our DFT code, 3 runs (258 atoms): 1,413 to 5,205 s each on 32 vCPUs (AMD EPYC, Intel Xeon).", "HSE06 relaxation in our DFT code (257 atoms): 22 s on one H200.", "HSE06 single point with a search for lower states in our DFT code, 2 runs (256 to 257 atoms): 31 to 37 s each on one H200.", "HSE06 relaxation of a reaction's end in our DFT code, 3 runs (257 to 258 atoms): 16 to 36 s each on one H100.", "HSE06 elastic band in our DFT code (258 atoms): 327 s on one H100.", "HSE06 single point with a search for lower states in our DFT code, 4 runs (257 to 258 atoms): 35 to 67 s each on one H100.", "HSE06 relaxation of a reaction's end in our DFT code (256 atoms): 21 s on one H200.", "HISS single point with a search for lower states in our DFT code, 4 runs (257 to 258 atoms): 49 to 86 s each on one H100.", "HISS single point with a search for lower states in our DFT code, 2 runs (256 to 257 atoms): 46 to 52 s each on one H200.", "RPBE single point with a search for lower states in our DFT code, 6 runs (256 to 258 atoms): 91 to 329 s each on 16 vCPUs (AMD EPYC, AMD EPYC 9755, AMD EPYC 9R45, Intel Xeon, Intel Xeon 6975P-C).", "r²SCAN+rVV10 single point with a search for lower states in our DFT code, 6 runs (256 to 258 atoms): 103 to 559 s each on 16 vCPUs (AMD EPYC, AMD EPYC 9755, AMD EPYC 9R45, Intel Xeon).", "LC-ωPBE single point with a search for lower states in our DFT code, 4 runs (257 to 258 atoms): 85 to 176 s each on one H100.", "LC-ωPBE single point with a search for lower states in our DFT code, 2 runs (256 to 257 atoms): 85 to 88 s each on one H200.", "r²SCAN displacements of hydrogen in our DFT code, 3 runs (258 atoms): 316 to 2,209 s each on 16 vCPUs (AMD EPYC 9755, AMD EPYC 9R45, Intel Xeon)."]}